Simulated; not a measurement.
{"what": "the O 1s XPS line at a defect", "defect": "interstitial H", "place": "0.5 Å into the amorphous HfO₂ from interface 2, amorphous In₂O₃ over amorphous HfO₂", "stack": "amorphous HfO₂ on amorphous In₂O₃", "series": ["XPS lines: interstitial H in a stack of amorphous HfO₂ on amorphous In₂O₃, by its depth at interface 2, amorphous In₂O₃ over amorphous HfO₂"], "model": "The clean cell has 250 atoms and is 11.0 × 11.0 Å in the plane. It repeats 14 Å of amorphous In₂O₃ and 12 Å of amorphous HfO₂, with no vacuum. The periodic stack has 14 Å of amorphous In₂O₃ and 12 Å of amorphous HfO₂, with two abrupt interfaces and no hydrogen. Both glasses were melted and quenched together, with walls to keep their cations from mixing, on the learned potential NEP89, and then annealed on the learned potential PET-MAD, while a restraint kept the layers from polarising along the normal. This one was chosen from 8 that r²SCAN relaxed, by their energies, gaps, built-in fields and odd coordinations. r²SCAN aged it by keeping whichever of 420 local disturbances lowered it without ordering the glass further, and relaxed its atoms and its period at a fixed area. It is one model of many possible local structures.", "method": "XPS binding energies by ΔSCF in VASP 6.6.1, with plane waves to 420 eV and PAW potentials, in the screened hybrid HSE06, the meta-GGA r²SCAN and the GGA PBEsol, each self-consistent. A binding energy is the total energy with one core electron taken from one atom, less the ground state's, with the atoms held. The valence electrons relax about the hole. The hole is spherical and has no spin, and the other core electrons are frozen, so there are no multiplets, spin–orbit splittings, satellites or widths. The structures were relaxed beforehand in our DFT code's HSE06. The runs have the one k-point (¼, ¼, ¼). The electron leaves the cell, and the hole's periodic images are removed by this study's own solution of Komsa and Pasquarello's model, with the layers' calculated optical permittivities. That leaves a lone hole at its nearest interface, with the thick layer on each side going on for ever, and with any layer of under 8.5 Å between them as it is. No layer has free carriers. The defect has the lowest form that a search found near its site, from starts that were built by rule or proposed by learned potentials. It's named as it was built, and its bonds show what it became. Only a few of the added and near atoms have a hole. Most near ones were picked for a bond to an added atom or for the largest change of their potential in our DFT code, so they aren't typical. Each charge has the spin that a search for lower electronic states found in our DFT code, and keeps it with the hole. Of the charges that stayed at the defect, those given are up to three that HSE06 has lowest as the Fermi level crosses the upper half of the gap of amorphous In₂O₃, with the one at its top, and the neutral one of a bare O vacancy. None under −4 was tried, and those over +4 only for some impurities and added protons. The defect's own images are removed by that model too, with static permittivities, and its cell is lined up with the clean stack at the far atoms. The PAW files are H, Hf_sv_GW, In_d and O. VASP's warning from BRMIX comes once, as a charged cell's run starts from neutral atoms' densities, and is harmless there. Where mixing didn't settle, a run went on by direct minimisation, and any error from FEXCP is that first try's.", "known_errors": "Against measurements, this study's HSE06 values (r²SCAN's at metals) were off on average by 0.32 eV (28.4%) in 55 shifts of atoms at interfaces or defects (with the right sign in 50 of the 51 of 0.3 eV or more), 0.33 eV (12.1%) in 16 shifts between layers (with the right sign in 16 of the 16 of 0.3 eV or more) and 0.42 eV (42% of a typical shift of 1 eV) in 38 lines counted from another element's or from a metal's Fermi level. Our marks are 25% with nine right signs in ten for each of the first two groups, and 0.5 eV for the third. By those, the first misses. Without GeO₂'s values, whose miss led us to change Ge's PAW file, the first group was 0.29 eV (26.6%) off, and the first misses. 49 more measured values have no calculated one. A measured peak's assignment to a bonding is itself often inferred, and some were measured on another shell, as Ga's and Ge's 3d. Of the shifts in the first two groups, O's 12 were 0.50 eV (32.1%) off. As a test of the frozen core, HSE06's shifts between gas molecules were set against all-electron ΔSCF in PySCF: O 1s was, on average over 15 shifts, 0.02 eV (1%) off. In r²SCAN, a cell of twice the area moved six shifts in three clean stacks by up to 0.04 eV (4% of a shift of 1 eV), and a 4 × 4 mesh of k-points by up to 0.01. A shift between two layers includes this model's interface dipole. Its error can only be judged from the band offsets, which have the functional's own error too. Over this study's defects the size checks average 0.02, 0.03 and 0.07 eV at charges 0, ±1 and ±2 (about 9, 3 and 6% of the initial-state changes), though far-reaching forms have none. At ±3 and ±4, where few have one, the correction for the defect's images averages 0.4 eV (25%). No higher charge has one, so those are the least sure. ", "conventions": "A shift is positive where the binding energy is higher, and counts from a layer's mean line in the clean stack: O 1s from that of the amorphous In₂O₃. A mean line is that of the layer's regular inner atoms, with their mean initial state and the mean screening of up to three of them. A shift's initial-state part is that of the core's Kohn–Sham level in the ground state, and its final-state part is the rest, which comes from how the hole is screened. Each binding energy is calculated as a difference from the same line in a gas, and put on an absolute scale by the measured O 1s at 539.9 eV in H₂O (as given in Huang, J. Chem. Theory Comput., 20, 7990, 2024). A shift uses no measured value. The valence edge of amorphous In₂O₃ is its bulk's, at the layer's middle in the clean stack, in each functional's own bands, and a crystal's includes spin–orbit coupling. Its distance from this cell's last filled level is our DFT code's, with r²SCAN's for PBEsol. A measurement from the Fermi level is higher by that level's height over the edge. An IAO charge is an atom's charge in our DFT code's intrinsic atomic orbitals, in HSE06, without the hole. Atoms keep their numbers in the clean stack. A depth counts from the plane that divides two layers, which an interface's own atoms can lie on either side of. Interface 1 is amorphous In₂O₃ under amorphous HfO₂. Interface 2 is amorphous In₂O₃ over amorphous HfO₂. Added atoms follow the last. A change is an atom's binding energy with the defect, less its own in the clean stack. Places in Å count from the defect's centre, with z across the layers. A size check is what a cell of twice the area, relaxed again, would add to a line's initial-state part, going by the potential at that atom in our DFT code's HSE06. The values don't include it.", "mean_lines_of_the_clean_stack": [{"line": "O 1s", "layer": "amorphous In₂O₃", "inner_atoms": 43, "of_which_a_hole_counts_in_the_mean": 3, "shift_eV": "the zero", "O 1s binding energy from the valence edge of amorphous In₂O₃, eV": {"HSE06": 527.44, "r²SCAN": 528.15, "PBEsol": 528.51}, "standard_deviation_of_their_initial_state_shifts_in_PBEsol_eV": 0.33, "slope_of_the_layer's_initial_state_shifts_along_z_in_PBEsol_eV_per_nm": -0.18, "part of the line that is screening by the other layers, in the continuum model, eV": 0.0}, {"line": "O 1s", "layer": "amorphous HfO₂", "inner_atoms": 40, "of_which_a_hole_counts_in_the_mean": 3, "shift_eV": {"HSE06": 0.18, "r²SCAN": 0.19, "PBEsol": 0.23}, "O 1s binding energy from the valence edge of amorphous In₂O₃, eV": {"HSE06": 527.63, "r²SCAN": 528.35, "PBEsol": 528.74}, "standard_deviation_of_their_initial_state_shifts_in_PBEsol_eV": 0.23, "slope_of_the_layer's_initial_state_shifts_along_z_in_PBEsol_eV_per_nm": 0.0, "part of the line that is screening by the other layers, in the continuum model, eV": 0.0}], "the_same_atoms_in_the_clean_stack": [{"atom": "O77", "place": "0.7 Å into the amorphous In₂O₃ from interface 2", "bonds_angstrom": {"Hf151": 2.092, "In25": 2.171, "In10": 2.185, "In14": 2.406}, "iao_charge": -0.82, "O 1s shift, eV": {"HSE06": -0.34, "r²SCAN": -0.33, "PBEsol": -0.29}, "parts_of_PBEsol's_shift_eV": {"initial_state": -0.42, "final_state": 0.13}}, {"atom": "O72", "place": "1.2 Å into the amorphous HfO₂ from interface 2", "bonds_angstrom": {"Hf151": 2.031, "Hf136": 2.053, "In10": 2.092}, "bond_angles_degrees": [107, 109, 142], "iao_charge": -0.76, "O 1s shift, eV": {"HSE06": -0.01, "r²SCAN": 0.01, "PBEsol": 0.04}, "parts_of_PBEsol's_shift_eV": {"initial_state": -0.39, "final_state": 0.43}}], "with_the_defect": [{"charge": "+1", "net_spin_moment_mu_B": 0, "Fermi levels at which our DFT code's HSE06 has it lowest of the charges that stayed at the defect, in eV over the valence edge of amorphous In₂O₃ where that layer comes nearest, in a gap of 2.04 eV": [0.0, 2.04], "place": "1.0 Å into the amorphous In₂O₃ from interface 2", "new_bonds_angstrom": {"O77–H251": 1.0}, "broken_bonds_angstrom": {"In10–O62": 2.89, "In14–O77": 2.77}, "atoms_with_a_hole": [{"atom": "O77", "which": "bonded to the added H", "place": "0.7 Å into the amorphous In₂O₃ from interface 2", "bonds_angstrom": {"H251": 0.997, "Hf151": 2.219, "In25": 2.315, "In10": 2.348}, "iao_charge": -0.8, "O 1s shift, eV": {"HSE06": 1.46, "r²SCAN": 1.46, "PBEsol": 1.29}, "parts_of_PBEsol's_shift_eV": {"initial_state": 0.57, "final_state": 0.72}, "change_eV": {"HSE06": 1.8, "r²SCAN": 1.79, "PBEsol": 1.58}, "parts_of_PBEsol's_change_eV": {"initial_state": 0.99, "final_state": 0.59}, "size_check_eV": -0.03}, {"atom": "O72", "which": "3.1 Å from the defect's centre", "place": "1.2 Å into the amorphous HfO₂ from interface 2", "bonds_angstrom": {"Hf151": 2.017, "In10": 2.037, "Hf136": 2.063}, "bond_angles_degrees": [110, 114, 134], "iao_charge": -0.75, "O 1s shift, eV": {"HSE06": 0.41, "r²SCAN": 0.4, "PBEsol": 0.4}, "parts_of_PBEsol's_shift_eV": {"initial_state": -0.08, "final_state": 0.48}, "change_eV": {"HSE06": 0.42, "r²SCAN": 0.39, "PBEsol": 0.36}, "parts_of_PBEsol's_change_eV": {"initial_state": 0.31, "final_state": 0.05}, "size_check_eV": 0.04}], "near_atoms_angstrom": {"H251": [0.0, 0.0, 0.0], "O77": [-0.18, 0.93, -0.31], "O62": [0.53, -1.32, 0.66], "In10": [2.16, 0.77, -0.5], "In25": [-2.38, 0.7, 0.36], "O182": [-2.18, -1.16, -0.76], "Hf152": [-0.27, -2.57, -0.83], "In16": [-0.58, -1.41, 2.36], "Hf151": [-0.5, 2.01, -2.22], "O228": [0.61, -1.69, -2.47], "O72": [1.43, 1.43, -2.29], "O82": [1.9, 2.37, 0.85], "O80": [-2.4, -0.41, 2.2], "O192": [-2.44, 1.47, -1.66], "O241": [2.95, -1.09, -0.99], "O53": [-1.83, 2.36, 1.5], "In14": [-0.05, 3.34, 1.04]}, "PBEsol's initial-state changes of the near atoms' lines, with no hole, eV": {"O77 1s": 0.99, "O62 1s": 0.17, "In10 3d": 0.3, "In25 3d": 0.26, "O182 1s": 0.07, "Hf152 4f": 0.15, "In16 3d": 0.11, "Hf151 4f": 0.31, "O228 1s": 0.13, "O72 1s": 0.31, "O82 1s": 0.32, "O80 1s": 0.18, "O192 1s": 0.12, "O241 1s": 0.26, "O53 1s": 0.26, "In14 3d": 0.27}}], "agreement_of_the_functionals_on_the_changes": {"margin": 0.1, "all methods": {"on_each_atom's_sign": {"agree": 2, "disagree": 0}, "on_each_pair's_order": {"agree": 1, "disagree": 0}}, "r²SCAN against HSE06": {"on_each_atom's_sign": {"agree": 2, "disagree": 0}, "on_each_pair's_order": {"agree": 1, "disagree": 0}, "mean_difference": -0.02, "mean_absolute_difference_as_percent_of_the_mean_size": 1.8, "mean_absolute_difference_in_changes_between_atoms_as_percent_of_their_mean_size": 1.4}, "PBEsol against HSE06": {"on_each_atom's_sign": {"agree": 2, "disagree": 0}, "on_each_pair's_order": {"agree": 1, "disagree": 0}, "mean_difference": -0.14, "mean_absolute_difference_as_percent_of_the_mean_size": 12.6, "mean_absolute_difference_in_changes_between_atoms_as_percent_of_their_mean_size": 11.6}}, "median minutes for one hole on 32 CPUs, with each functional starting from the last one's orbitals": {"PBEsol": 7.1, "r²SCAN": 6.4, "HSE06": 51.5}, "run_times": ["single points of the ground state in VASP, in PBEsol, then r²SCAN, then HSE06, 2 runs (250 to 251 atoms): 4,957 to 5,595 s each on 32 vCPUs (AMD EPYC, Intel Xeon).", "single points with a core hole in VASP, in PBEsol, then r²SCAN, then HSE06, 10 runs (250 to 251 atoms): 3,335 to 5,371 s each on 32 vCPUs (AMD EPYC, Intel Xeon)."]}